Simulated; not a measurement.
{"formula": "SrCl2", "space_group": "Fm-3m", "property": "quasiparticle band gap", "method": {"name": "G₀W₀ from r²SCAN, without phonons or spin–orbit coupling, but for the values that name the coupling", "program": "dft", "known_error": "In our tests on 11 crystals to which it gave over 7 eV, G₀W₀ from r²SCAN missed the measured band gap by 0.45 eV on average and by up to 0.9, and was too wide in all five oxides and too narrow in three of four fluorides."}, "notes": ["For the gap with spin–orbit coupling, each band edge is moved as the coupling moves it in r²SCAN.", "Excitons absorb light below this gap: in our calculations on halides by 0.1 eV in a network with a narrow gap, as in PbI₂, and by 0.5 to 2.3 eV where the gap is wide or the complexes are separate, as in NaCl, LiF and Cs₂TiBr₆.", "The DFT code gives the quasiparticle levels, and our own scripts extrapolate them in plane waves and k-points and interpolate them onto a denser mesh of k-points.", "The remaining notes are on the crystal's structure and ground state.", "A real form can lie above another if it is made at high pressure or temperature. DFT can also misrank two forms, as r²SCAN puts rutile above anatase, and hcp Co above bcc."], "caution": "The crystal's structure or ground state is in some doubt; see the notes after the results.", "values": {"band_gap_eV": 8.11, "gap_type": "indirect", "valence_top_at": "X", "conduction_bottom_at": "Γ", "least_direct_gap_eV": 8.49, "least_direct_gap_at": "Γ", "numerical_error_eV": 0.06, "quasiparticle_weight_at_valence_top": 0.81, "quasiparticle_weight_at_conduction_bottom": 0.87, "gap_between_the_same_states_in_r²SCAN_eV": 6.01, "gap_between_the_same_states_with_bare_exchange_eV": 13.5, "band_gap_with_spin_orbit_eV": 8.11, "least_direct_gap_with_spin_orbit_eV": 8.45}, "measured": ["Measured: band gap 7.5 eV (Cl K and L2).", "Measured: band gap 7.5 eV."], "structure": {"cell": {"a": 6.951}, "sites": [["Sr", "4a", 0, 0, 0], ["Cl", "8c", 0.25, 0.25, 0.25]], "relaxed_in": "r²SCAN+rVV10", "starting_structure": "a measured one from the Crystallography Open Database"}, "ground_state": {"method": "r²SCAN+rVV10", "program": "dft", "energy_above_hull_meV_per_atom": 9, "band_gap_eV": 5.87, "magnetic_order": "none"}, "notes_on_the_results": {"notes": ["G₀W₀ starts from r²SCAN without rVV10, whose gap on this structure is 5.98 eV.", "On 64 k-points, with the screening and the empty bands cut off at 100 eV, G₀W₀'s gap is an unconverged 7.74 eV. Extrapolating the mesh, from 27 and 64 points, changes that by −0.01 eV. Extrapolating the basis, by runs with harder PAW files and cutoffs of up to 400 eV on a coarser mesh, and by a remainder that is fitted to higher cutoffs in small cells, changes it by +0.38 eV. The numerical error is about ±0.06 eV, mostly from the basis.", "Spin–orbit coupling changes r²SCAN's gap by under 0.02 eV.", "The remaining notes are on the crystal's structure and ground state.", "The crystal lies 9 meV per atom above another structure of this formula, one built by analogy with a form of EuCl₂, in space group Pnma."]}, "run_times": {"this_property": ["G₀W₀@r²SCAN quasiparticle energies with their ground state, 6 runs (3 atoms): from 5 s (2×2×2 k-mesh, 203 bands, 100 eV screening cutoff) to 43 s (2×2×2 k-mesh, 1,537 bands, 400 eV screening cutoff) on 4 vCPUs (Intel Xeon), summing to 82 s.", "r²SCAN+rVV10 single point with band energies (3 atoms, 5×5×5 k-mesh, bands at 7 k-points): 5 s on 4 vCPUs (Intel Xeon).", "r²SCAN single point, 2 runs (3 atoms): 5 s (5×5×5 k-mesh) and 5 s (432 k-points) on 4 vCPUs (AMD EPYC).", "r²SCAN single point with band energies, 3 runs (3 atoms, 5×5×5 k-mesh): from 3 s (bands at 6 k-points) to 5 s (bands at 47 k-points) on 4 vCPUs (AMD EPYC), summing to 12 s.", "r²SCAN+SOC single point with band energies (3 atoms, 5×5×5 k-mesh, with a search for the band edges over many further k-points): 8 s on 4 vCPUs (Intel Xeon).", "Together these used 7.8 vCPU-minutes."]}}